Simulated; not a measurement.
{"formula": "Sr2Bi2Se5", "space_group": "P-3m1", "property": "band gap", "method": {"name": "HSE06, without phonons or spin–orbit coupling, but for the values that name the coupling", "program": "dft", "known_error": "In our tests on 56 compounds of Tl, Pb or Bi, HSE06 without spin–orbit coupling missed the measured gap by 0.5 eV on average, and was usually too wide."}, "notes": ["The change that spin–orbit coupling makes to the gap is from HSE06 made self-consistent with it.", "The gap with the coupling is the one to compare with measurement.", "In our tests on 16 gaps under 4 eV, HSE06 with the coupling was 0.2 eV narrower than measured on average, and it can be 1 eV narrower in an ionic crystal.", "The remaining notes are on the crystal's structure and ground state.", "The ground state's two gaps alone don't show whether spin–orbit coupling has inverted the bands."], "structure": {"cell": {"a": 4.27, "c": 16.909}, "sites": [["Sr", "2d", "1/3", "2/3", 0.1094], ["Bi", "2c", 0, 0, 0.3316], ["Se", "1a", 0, 0, 0], ["Se", "2d", "1/3", "2/3", 0.4189], ["Se", "2d", "1/3", "2/3", 0.7819]], "relaxed_in": "r²SCAN+rVV10", "starting_structure": "a calculated one, made by putting other elements into a structure from the Materials Project or the Crystallography Open Database and relaxing it with the learned potential PET-OMat"}, "values": {"band_gap_eV": 1.24, "gap_type": "direct", "valence_top_at": "Γ", "conduction_bottom_at": "Γ", "least_direct_gap_eV": 1.24, "band_gap_with_spin_orbit_eV": 0.59, "least_direct_gap_with_spin_orbit_eV": 0.59}, "ground_state": {"method": "r²SCAN+rVV10", "program": "dft", "energy_above_hull_meV_per_atom": 36, "band_gap_eV": 0.96, "band_gap_with_spin_orbit_eV": 0.38, "magnetic_order": "none"}, "run_times": {"this_property": ["HSE06 single point (9 atoms, 98 k-points): 28 s on 16 vCPUs (AMD EPYC).", "HSE06 single point with band energies (9 atoms, 36 k-points, bands at 1 k-point): 15 s on 16 vCPUs (AMD EPYC).", "HSE06+SOC single point (9 atoms, 36 k-points): 85 s on 16 vCPUs (AMD EPYC).", "Together these used 34 vCPU-minutes."]}}